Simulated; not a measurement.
{"formula": "Eu3US6", "space_group": "R-3", "property": "electric field gradients and quadrupole couplings", "method": {"name": "r²SCAN+rVV10", "program": "dft", "known_error": "In our tests on 74 crystals, none a known magnet or with a U, 83 quadrupole couplings lay typically 10% from the measured ones, but small ones can be far off, and in four salts with nearly degenerate d orbitals Fe's Mössbauer splittings were mostly 1.6 to 3 times too large."}, "notes": ["The gradients are for atoms at rest. Vzz is the tensor's principal value of largest size. A coupling is the size of eQVzz/h, for the isotope's tabulated quadrupole moment Q (Stone, IAEA, INDC(NDS)-0833, 2021). A site's number counts its element's sites in the structure's order.", "Spin–orbit coupling is left out, which can move the gradients at and beside Eu and U. In our tests it moved some heavy elements' by next to nothing, and Bi's in Bi₂Se₃ by over half.", "We haven't compared a gradient at Eu with measurement, so the known error doesn't cover it.", "The gradients are those of the magnetic state, whose order, uneven filling of the orbitals or slight distortion can give a site a gradient or an asymmetry that the structure's symmetry forbids. Where it makes a site's atoms differ, the largest is given. An NQR line leaves out the hyperfine field of that order, which would split it.", "The remaining notes are on the crystal's structure and ground state.", "r²SCAN can make the volume of a compound of divalent Eu 5% too small.", "A partly filled 5f shell has several states in r²SCAN, and a calculation can end in one that is up to 0.1 eV per atom above the lowest, with another gap and another ranking of the magnetic orders.", "The ground state's moments on uranium are the spins alone, without the orbital moments that spin–orbit coupling brings. The real moments on uranium, and their order, may be quite different, or they may vanish.", "r²SCAN+rVV10 can give a metal moments that are too large, or that the real one lacks, and can choose the wrong order."], "caution": "Some of these results are doubtful; see the notes after them.", "structure": {"cell": {"a": 11.731, "c": 13.833}, "sites": [["Eu", "18f", 0.0499, 0.2713, 0.201], ["U", "3a", 0, 0, 0], ["U", "3b", 0, 0, 0.5], ["S", "18f", 0.0222, 0.2005, 0.3993], ["S", "18f", 0.0323, 0.1911, 0.8861]], "relaxed_in": "r²SCAN+rVV10", "starting_structure": "a guess, made by putting other elements into another crystal's structure, and relaxing or resizing it with learned potentials"}, "values": {"sites": {"Eu": {"Vzz_1e21_V_per_m2": -7.09, "asymmetry": 0.06, "isotope": "151Eu", "quadrupole_coupling_size_MHz": 155, "highest_NQR_line_MHz": 46.4}, "U1": {"Vzz_1e21_V_per_m2": null}, "U2": {"Vzz_1e21_V_per_m2": null}, "S1": {"Vzz_1e21_V_per_m2": 0.46, "asymmetry": 0.93, "Vzz_axis": "at right angles to c", "isotope": "33S", "quadrupole_coupling_size_MHz": 0.778, "highest_NQR_line_MHz": 0.442}, "S2": {"Vzz_1e21_V_per_m2": -0.82, "asymmetry": 0.85, "Vzz_axis": "at right angles to c (towards a neighbouring Eu)", "isotope": "33S", "quadrupole_coupling_size_MHz": 1.37, "highest_NQR_line_MHz": 0.764}}}, "ground_state": {"method": "r²SCAN+rVV10", "program": "dft", "energy_above_hull_meV_per_atom": 38, "magnetic_order": "ferromagnetic"}, "notes_on_the_results": {"notes": ["In 10²¹ V/m², Vzz comes out as −4.62 (asymmetry 0.00) at U1 and +17.3 (asymmetry 0.00) at U2. That isn't given as a value, since the f shell may be partly filled, and this calculation can't be relied on for which of its orbitals are filled.", "By Löwdin's projections, S1's p orbital along the axis of Vzz holds 1.52 electrons, and the two across it 1.56 each on average; S2's p orbital along the axis of Vzz holds 1.53 electrons, and the two across it 1.54 each on average. These counts move charge from anions to cations, so they compare only between sites with like neighbours, and to about 0.03 electron. In our tests an imbalance of under 0.2 electron followed the gradient poorly.", "At Eu, a coarser mesh of k-points may change the gradient by up to a quarter, or by 0.04 × 10²¹ V/m² where it is small.", "Where the asymmetry is near 1, Vzz's sign and axis say little.", "The remaining notes are on the crystal's structure and ground state.", "r²SCAN puts europium's filled 4f states too high, which often closes a gap, and then makes its magnetic order unreliable. In that functional the crystal's electrons nearly fill whole bands, so the real one may well be a semiconductor. r²SCAN puts the filled 5f levels of uranium too high and the empty ones too low, which can close a gap, and then makes its magnetic order unreliable."]}, "run_times": {"this_property": ["r²SCAN+rVV10 single point with electric field gradients, 2 runs (20 atoms, spin-polarised): 2.3 min (196 k-points) and 10 min (432 k-points) on 16 vCPUs.", "r²SCAN+rVV10 single point (20 atoms, 196 k-points, spin-polarised): 5.5 min on 16 vCPUs (Intel Xeon).", "Together these used 4.8 vCPU-hours."]}}